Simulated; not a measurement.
{"formula": "Ba3SeF3", "space_group": "R-3", "property": "band gap", "method": {"name": "HSE06, without phonons or spin–orbit coupling, but for the values that name the coupling", "program": "dft", "known_error": "In our tests on 27 semiconductors to which it gave under 1 eV, HSE06 missed the measured gap by 0.2 eV on average."}, "notes": ["Coordinates of k are in the reciprocal axes of the conventional cell."], "values": {"band_gap_eV": 0.93, "gap_type": "direct", "valence_top_at": "zone-boundary point k = (0, 0.5, 1)", "conduction_bottom_at": "zone-boundary point k = (0, 0.5, 1)", "least_direct_gap_eV": 0.93, "band_gap_with_spin_orbit_eV": 0.93}, "structure": {"cell": {"a": 7.73, "c": 22.329}, "sites": [["Ba", "18f", 0.0003, 0.3293, 0.088], ["Se", "6c", 0, 0, 0.3333], ["F", "18f", 0.0019, 0.6678, 0.4604]], "relaxed_in": "r²SCAN+rVV10", "starting_structure": "a calculated one from the Alexandria database"}, "ground_state": {"method": "r²SCAN+rVV10", "program": "dft", "energy_above_hull_meV_per_atom": 65, "band_gap_eV": 0.46, "magnetic_order": "none"}, "notes_on_the_results": {"notes": ["Spin–orbit coupling doesn't change the gap in r²SCAN on this structure, and so is taken not to change HSE06's."]}, "run_times": {"this_property": ["HSE06 single point with band energies (14 atoms, 50 k-points, bands at 3 k-points): 33 s on 16 vCPUs (AMD EPYC).", "r²SCAN single point, 2 runs (14 atoms): 7 s (25 k-points) and 16 s (100 k-points) on 4 vCPUs (AMD EPYC).", "r²SCAN single point with band energies, 2 runs (14 atoms, 4×4×4 k-mesh): 10 s (bands at 39 k-points) and 14 s (bands at 81 k-points) on 16 vCPUs (AMD EPYC).", "r²SCAN single point with band energies (14 atoms, 4×4×4 k-mesh, bands at 15 k-points): 18 s on 4 vCPUs (AMD EPYC).", "r²SCAN+SOC single point with band energies (14 atoms, 50 k-points, with a search for the band edges over many further k-points): 13 s on 16 vCPUs (AMD EPYC).", "Together these used 21 vCPU-minutes.", "Of these, the runs added for a study of the band edges with spin–orbit coupling (methods run: r²SCAN, r²SCAN+SOC) used 13 vCPU-minutes.", "A calculation may also rest on runs that weren't added for it."]}}